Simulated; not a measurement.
{"formula": "Ca2Cu5Zn4", "space_group": "Fmmm", "property": "Bader charges", "method": {"name": "r²SCAN, with Bader's analysis of the density", "program": "our DFT code", "known_error": "In our tests on over 100 crystals, our DFT code's and VASP's mean charges of an element differed by 0.01 e in the median, and by about 0.3 e at most, in perchlorates, where our DFT code's match a calculation with all the electrons."}, "notes": ["Sites are numbered by element in the order of the structure's list, and are given only where an element's atoms differ by 0.05 e or more.", "A Bader charge is not an oxidation state: in a salt it's usually smaller, and in an alloy it also counts how the atoms share the space.", "Our own script averages the atoms' charges, and gives any maximum of the density on a bond between two like atoms of a non-metal or metalloid to those atoms.", "Electrons between the atoms, as in an electride, count as an atom's unless the density has a maximum there."], "values": {"mean_charges_e": {"Ca": 1.4, "Cu": -0.4, "Zn": -0.2}, "charges_of_unlike_sites_e": {"Cu1": -0.35, "Cu2": -0.33, "Cu3": -0.48}, "mean_basin_volumes_Å3": {"Ca": 14.1, "Cu": 17.4, "Zn": 17.0}}, "structure": {"cell": {"a": 5.283, "b": 8.974, "c": 15.463}, "sites": [["Ca", "8i", 0, 0, 0.3637], ["Cu", "4a", 0, 0, 0], ["Cu", "8e", 0.25, 0.25, 0], ["Cu", "8f", 0.25, 0.25, 0.25], ["Zn", "16m", 0, 0.1602, 0.1278]], "relaxed_in": "r²SCAN", "starting_structure": "a calculated one from the Alexandria database"}, "ground_state": {"method": "r²SCAN", "program": "our DFT code", "energy_above_hull_meV_per_atom": 48, "magnetic_order": "none"}, "run_times": {"this_property": ["Our DFT code, r²SCAN single point with Bader charges (11 atoms, 480 k-points): 1.7 min on 4 vCPUs (Intel Xeon)."]}}